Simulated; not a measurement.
{"step": "SiI2N(C(CH3)(NCH(CH3)2))(CH(CH3)2)* → SiIN(C(CH3)(NCH(CH3)2))(CH(CH3)2)* + I*", "face": "CoSi(100)", "about": "Part of a network of reactions for the thermal atomic layer deposition of CoSi on itself. The slab was cut from the crystal at rev-vdW-DF2's lattice (a = 4.419 Å), and is 7.5 Å thick, with its lowest 50% of atoms held and Co and Si outermost. In rev-vdW-DF2 it had the lowest surface energy, by only 1 to 3%, of 29 endings of 6 low-index faces that aren't polar, each in its smallest cell, at chemical potentials midway between those of the film's equilibria with its two neighbouring solids. In rev-vdW-DF2's tests of this slab with Cl, CO and an adatom, a finer k-mesh than the energies' moved an energy of adsorption by up to 0.008 eV (0.5%), a wider cell (where the site was the same) by 0.005 eV (0.3%), and more held layers by 0.01 eV (0.7%), where the percentages are of those energies' mean size. The clean slab has no moment in rev-vdW-DF2, but r²SCAN+rVV10 has a magnetic state that is 20 meV an atom lower, which isn't used.", "method": "Plane-wave PAW DFT in our DFT code. rev-vdW-DF2 made the structures and vibrations, from starts that learned potentials proposed, and r²SCAN+rVV10, optB88-vdW and RPBE are single points on those structures. optB88-vdW is close kin to rev-vdW-DF2, so their agreement shows little, and RPBE has no dispersion, so it binds large fragments too weakly. A star marks what is adsorbed. Each fragment is alone in its cell on a clean face, where a film that grows is crowded and rough. Energies are electronic, with no zero-point energy unless they say so. The slab is Co64Si64, with its lowest 64 atoms held, in a cell of 1.56 nm² by 25 Å, with a dipole correction. Its k-mesh is 2×2 shifted for structures and 2×2 shifted for energies, which are extrapolated from a Gaussian smearing of 0.2 eV. Each energy had a search for lower electronic states. rev-vdW-DF2's also tested for a magnet, and the other methods have spin only where it found one. Wavenumbers are with the slab held still, so by the reduced mass the stretch of a bond to one of its atoms is too low, by up to about half where that atom is much the lighter. Reactants and products are each at their lowest found, and apart, from runs that aren't among those timed here. Atoms count as bonded within 1.22 times the sum of their covalent radii plus 0.1 Å, and hollows of different stacking aren't told apart.", "search": "The learned potential PET-MAD began 18 scans and 40 guesses with the bonds half made, and refined the lowest, which it also tried at 24 other places. Another learned potential climbed from 32 copies of the lowest tops. DFT tried 3 of the lowest paths, and a lower one may exist. Moves between sites and conformers are taken to be faster than the step. One calculator jumped between all these structures, which is the likely cause of any warning on its trajectory's energy.", "known_errors": ["Against 15 barriers of small molecules on Ru, Rh, Ir and NiAl, derived from measurements (three are those of functionals that match molecular beams, one of them RPBE), the mean absolute error was 0.41 eV (46% of the mean size) in rev-vdW-DF2, 0.50 (55%) in r²SCAN+rVV10, 0.35 (39%) in optB88-vdW and 0.16 (18%) in RPBE. On average rev-vdW-DF2 put the 7 from the gas 0.56 eV (77%) too low, the 5 splittings on the surface 0.29 eV (31%) too low and the 3 recombinations 0.28 eV (22%) too high. In rev-vdW-DF2, 29 differences between them of over 0.2 eV (0.87 on average) were 58% off, and 86% had the right sign. So rev-vdW-DF2 missed our pass mark (0.2 eV and 25%, with differences under 50% off and 85% right in sign). RPBE met it. Trends between faces are barely tested. No measured case had a halogen, a precursor or a large ligand, or was on Mo or a silicide.", "A random 162 steps were searched again on PET-MAD alone, about three times as hard and from another seed. In rev-vdW-DF2 its top was over 0.1 eV lower (about 14% of a typical barrier) in 24, and that much higher in 11. Only 10 of the lower ones were converged saddles that lead to the products, and those were at most 0.5 eV lower.", "As a test of the program alone, VASP made r²SCAN+rVV10 single points on the same structures for 1099 steps of smaller fragments without spin. Its barriers differed from our DFT code's by a mean 0.004 eV (0.6% of their mean size), and by at most 0.03."], "outcome": "The top is a saddle that was converged on DFT's forces, with a negative curvature along its mode. DFT relaxations from its two sides gave the structures before and after it. Those could stop at 0.05 eV/Å, so either may be a shelf and no true minimum.", "top_above_the_reactants_eV": {"rev-vdW-DF2": 0.16, "r²SCAN+rVV10": 0.17, "optB88-vdW": 0.13, "RPBE": 0.16, "range": "0.04 eV, 26% of their mean size (0.04 eV without RPBE)"}, "reaction_energy_eV": {"rev-vdW-DF2": -0.56, "r²SCAN+rVV10": -0.69, "optB88-vdW": -0.44, "RPBE": -0.78, "range": "0.34 eV, 55% of their mean size (0.25 eV without RPBE)", "signs": "agree"}, "rates": {"about": "By transition-state theory, at kT/h over the highest in free energy of the top and the two sides, with no tunnelling, diffusion or count of equivalent paths. Where two fragments meet, a constant is per site, and is to be multiplied by both coverages. The adsorbate's atoms vibrate harmonically on a rigid slab, with imaginary modes and those under 50 cm⁻¹ raised to that, which understates the entropy of what is loosely bound.", "°C": [200, 300, 400], "forward": {"rev-vdW-DF2_zero_point_change_to_the_top_eV": -0.01, "rev-vdW-DF2_prefactor_over_the_top_at_300_°C_per_s": "3.0e+12", "log10_rate_constant_per_s": {"rev-vdW-DF2": [10.8, 11.1, 11.4], "r²SCAN+rVV10": [10.7, 11.1, 11.3], "optB88-vdW": [11.2, 11.4, 11.6], "RPBE": [10.9, 11.2, 11.4], "range": [0.5, 0.3, 0.3], "range_without_RPBE": [0.5, 0.3, 0.3]}}, "backward": {"rev-vdW-DF2_zero_point_change_to_the_top_eV": 0.02, "rev-vdW-DF2_prefactor_over_the_top_at_300_°C_per_s": "3.7e+11", "log10_rate_constant_per_s": {"rev-vdW-DF2": [3.8, 5.1, 6.1], "r²SCAN+rVV10": [2.3, 3.9, 5.0], "optB88-vdW": [5.4, 6.4, 7.2], "RPBE": [1.5, 3.2, 4.4], "range": [3.9, 3.2, 2.8], "range_without_RPBE": [3.1, 2.5, 2.2]}}}, "in_rev-vdW-DF2": {"apart": {"SiI2N(C(CH3)(NCH(CH3)2))(CH(CH3)2)*": "N to 1 Co; N to 1 Si; Si to 1 Co and 1 Si; I to 1 Co", "SiIN(C(CH3)(NCH(CH3)2))(CH(CH3)2)*": "N to 1 Si; H to 1 Co; Si to 2 Co and 3 Si; I to 1 Co", "I*": "I to 1 Co and 1 Si"}, "along_the_path": {"before": {"eV_against_the_top_on_the_structures_mesh": -0.16, "parting_Si28–I29_Å": 2.8, "bonded": "N to 1 Co; N to 1 Si; Si to 1 Co and 1 Si; I to 1 Co"}, "top": {"eV_against_the_top_on_the_structures_mesh": 0.0, "parting_Si28–I29_Å": 3.88, "bonded": "N to 1 Co; N to 1 Si; Si to 1 Co and 1 Si; I to 1 Co"}, "after": {"eV_against_the_top_on_the_structures_mesh": -0.48, "parting_Si28–I29_Å": 6.16, "bonded": "N to 1 Co; N to 1 Si; Si to 2 Co and 2 Si; I to 1 Co and 1 Si"}}, "at_the_top": {"bonds_to_the_slab_Å": {"N6–Co(s)": [1.98], "N17–Si(s)": [2.19], "Si28–Co(s)": [2.09], "Si28–Si(s)": [2.72], "I29–Co(s)": [2.57]}, "own_bonds_Å": {"C1–C5": 1.5, "C5–N6": 1.3, "N6–C7": 1.5, "C7–C9": 1.53, "C7–C13": 1.53, "C5–N17": 1.45, "N17–C18": 1.55, "C18–C20": 1.53, "C18–C24": 1.52, "N17–Si28": 1.9, "Si28–I30": 2.51}, "bader_charge_e": -0.34, "bader_charges_e": {"C1": 0.01, "C5": 0.91, "N6": -1.08, "C7": 0.28, "C9": 0.0, "C13": 0.02, "N17": -1.39, "C18": 0.25, "C20": 0.01, "C24": 0.01, "Si28": 1.22, "I29": -0.39, "I30": -0.43}, "work_function_eV": {"clean": 4.79, "with_it": 4.15}, "d_band_centre_of_the_bonded_atoms_when_clean_eV": -1.05, "largest_move_of_a_slab_atom_Å": 0.17, "wavenumbers_cm-1": "27i 17 37 41 64 75 98 108 111 115 126 141 143 152 186 192 200 209 224 229 251 256 308 317 338 358 372 403 429 446 460 530 593 601 692 749 773 850 872 903 904 913 927 937 996 1001 1085 1097 1105 1122 1137 1144 1172 1275 1316 1336 1344 1346 1348 1356 1367 1374 1411 1414 1422 1428 1430 1437 1441 1446 1458 1461 1553 2925 2930 2936 2938 2947 2958 2967 2992 2999 3001 3012 3014 3018 3030 3038 3040 3104", "structure_Å": "C1 0.00 0.00 4.18; H2 0.07 -0.96 4.69; H3 1.02 0.42 4.14; H4 -0.62 0.68 4.77; C5 -0.53 -0.18 2.78; N6 -1.00 0.77 2.03; C7 -1.11 2.17 2.57; H8 -1.35 2.76 1.68; C9 0.17 2.77 3.15; H10 1.05 2.45 2.57; H11 0.34 2.55 4.21; H12 0.10 3.87 3.05; C13 -2.34 2.31 3.48; H14 -2.25 1.78 4.43; H15 -2.48 3.38 3.69; H16 -3.24 1.95 2.96; N17 -0.56 -1.54 2.29; C18 -1.74 -2.32 2.90; H19 -1.86 -3.16 2.20; C20 -1.50 -2.87 4.31; H21 -0.52 -3.35 4.42; H22 -1.62 -2.10 5.08; H23 -2.25 -3.65 4.49; C24 -3.03 -1.50 2.91; H25 -3.24 -1.02 1.95; H26 -3.01 -0.71 3.69; H27 -3.86 -2.17 3.14; Si28 1.09 -2.44 2.03; I29 -0.79 -5.80 2.50; I30 2.45 -2.69 4.14; Co(s) -1.44 0.63 0.10; Si(s) -0.54 -1.48 0.09; Co(s) 1.63 -2.53 0.02; Co(s) -1.45 -5.64 0.02"}}, "notes": ["Whatever has over nine atoms other than H is in a wider cell than the rest. Each energy is taken against its own cell's clean slab."], "run_times": ["a search for a fragment's poses with the learned potential PET-MAD (158 atoms): 2,055 s on 16 vCPUs (AMD EPYC).", "a search for a step's saddles with the learned potential PET-MAD (158 atoms): 2,619 s on 16 vCPUs (Intel Xeon).", "rev-vdW-DF2 search for a saddle and its ends in our DFT code, with the learned potential PET-MAD choosing the steps, 3 runs (158 atoms): 1,068 to 4,298 s each on 16 vCPUs (AMD EPYC, Intel Xeon).", "rev-vdW-DF2 relaxation of a slab in our DFT code (128 atoms): 64 s on 16 vCPUs (AMD EPYC).", "rev-vdW-DF2 single point on a slab in our DFT code, with a search for lower electronic states, 3 runs (128 to 158 atoms): 55 to 4,847 s each on 16 vCPUs (AMD EPYC, Intel Xeon).", "r²SCAN+rVV10 single point on a slab in our DFT code, with a search for lower electronic states, 2 runs (128 to 158 atoms): 196 to 397 s each on 16 vCPUs (AMD EPYC, Intel Xeon).", "optB88-vdW single point on a slab in our DFT code, with a search for lower electronic states, 2 runs (128 to 158 atoms): 63 to 192 s each on 16 vCPUs (AMD EPYC, Intel Xeon).", "RPBE single point on a slab in our DFT code, with a search for lower electronic states, 2 runs (128 to 158 atoms): 44 to 119 s each on 16 vCPUs (AMD EPYC, Intel Xeon).", "searches for saddles and their ends with a learned potential, and not DFT (158 atoms): 55 s on one shared H100.", "rev-vdW-DF2 relaxation of a held top in our DFT code, with the learned potential PET-MAD choosing the steps (158 atoms): 150 s on 16 vCPUs (AMD EPYC).", "rev-vdW-DF2 force constants of an adsorbate by finite differences in our DFT code, 5 runs (158 atoms): 1,745 to 3,955 s each on 16 vCPUs (Intel Xeon)."]}